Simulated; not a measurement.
{"formula": "SrNb4Se8", "space_group": "C2/m", "property": "magnetic ground state among collinear orders", "method": {"name": "r²SCAN+rVV10", "program": "dft", "known_error": "On metals with no moment on V to Ni or in an f shell in our tests, it told rightly whether a magnet has a net moment or is an antiferromagnet in 4 of 7, gave moments to 7 of 18 that have no magnetic order, and made weak magnets' moments several times too large. Its competing phases and elements may have used any of our builds. Put on one zero, their energies agreed within 0.13 meV per atom in nine of ten, but about one magnetic run in fifty ended in another state."}, "notes": ["The moments are spins alone, and a site's is that within a sphere whose radius is about 0.4 of its atom's shortest bond.", "A label such as Nb1 counts that element's sites, in the structure's order.", "r²SCAN+rVV10 can give a metal moments that are too large, or that the real one lacks, and can choose the wrong order."], "caution": "Some of these results are doubtful; see the notes after them.", "values": {"magnetic_order": "antiferromagnetic", "kind_of_order_is_decided_in_this_method": true, "net_moment_μB_per_formula_unit": 0.0, "site_moments_μB": {"Nb1": [0.41, -0.41]}, "list_of_orders": [{"order": "the ground state's order (spins opposed in all of the Nb1–Nb1 pairs at 2.88 Å, all at 4.28 Å and all at 6.19 Å)", "energy_meV_per_magnetic_atom": -21}, {"order": "spins opposed in all of the Nb1–Nb1 pairs at 2.88 Å, all at 4.28 Å and none at 6.19 Å", "energy_meV_per_magnetic_atom": -12.5}, {"order": "spins opposed in all of the Nb1–Nb1 pairs at 2.88 Å, none at 4.28 Å and half at 6.19 Å", "energy_meV_per_magnetic_atom": -11.4}, {"order": "parallel spins", "energy_meV_per_magnetic_atom": 0}]}, "structure": {"cell": {"a": 12.342, "b": 7.179, "c": 9.337, "beta": 127.13}, "sites": [["Sr", "2a", 0, 0, 0], ["Nb", "4h", 0, 0.2976, 0.5], ["Nb", "4i", 0.2769, 0, 0.5043], ["Se", "4i", -0.0031, 0, 0.6768], ["Se", "4i", 0.4668, 0, 0.2455], ["Se", "8j", 0.236, 0.2568, 0.2851]], "relaxed_in": "r²SCAN+rVV10", "starting_structure": "a calculated one from the Alexandria database"}, "ground_state": {"method": "r²SCAN+rVV10", "program": "dft", "energy_above_hull_meV_per_atom": 76}, "notes_on_the_results": {"notes": ["By their coarse meshes of k-points, the list's energies can be several meV off.", "Spins are opposed in all of the Nb1–Nb1 pairs at 2.91 Å. The spins form alternating (110) layers, 2.4 to 3.5 Å apart.", "This is the lowest state found from 22 collinear starts. The list's distances and energies, per magnetic atom, are from rougher runs with fewer k-points, on the structure relaxed from parallel spins. With the two compared states relaxed and with the full k-points, this state lies 23 meV per magnetic atom below parallel spins. The list leaves out further states, from −3.5 up. The atoms that count as magnetic here are half of the Nb.", "The ground state's bands, in r²SCAN+rVV10, touch or overlap only slightly, and that functional can close a real gap."]}}